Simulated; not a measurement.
{"property": "hyperfine couplings of a paramagnetic defect, as ESR and ENDOR would see them", "host": "tetragonal SrTiO₃", "formula": "SrTiO3", "defect": "Co on a site of Ti", "symbol": "Co_Ti", "charge": -1, "spin_S": "2", "method": "Every coupling is calculated by DFT, and not measured, in the plane-wave PAW program VASP 6.6.1 (a patched build), with the tensors as in Szász, Hornos, Marsman and Gali (Phys. Rev. B 88, 075202). Each is under its method's name: the screened hybrid HSE06; DD-PBE0, an unscreened hybrid with a share of 1/ε∞ = 0.177 of exact exchange (with ε∞ from r²SCAN in our DFT code); the meta-GGA r²SCAN; or the GGA PBEsol. With less exact exchange a trapped carrier tends to spread further. The cell has 130 sites, on r²SCAN's lattice from our DFT code, with the Γ point alone, a cutoff of 400 eV and the PAW files Co_pv, O, Sr_sv_GW and Ti_sv. The starting structure and the spin came from an earlier search over sites, shapes and spins, in r²SCAN and HSE06 in our DFT code. HSE06 relaxed it at that spin, aiming at forces under 0.05 eV/Å. Each method was then made self-consistent at that one structure and spin, from HSE06's orbitals. The contact term includes VASP's perturbative term for the core's polarisation at Co, O and Ti, which VASP finds with a GGA's potential in every method. No zero-field splitting is given, since this method can't give one for spins on heavier atoms or on separate anions. The calculation is scalar-relativistic, with no spin–orbit coupling, and so has no g shift and no orbital term. It has no vibrations either. Nuclear spins, moments and abundances are from EasySpin's table, after Stone (IAEA INDC(NDS)-0658 and 0650).", "lab_check": "For transition-metal guests' own nuclei, the method missed its check against 28 measured couplings: HSE06's median error in a coupling's size was 39%, with 8 within 30%. DD-PBE0's was 39%, r²SCAN's 51% and PBEsol's 48%. Even the 16 d³ and d⁵ ions of V to Fe, which have little orbital moment, were all too small in size in HSE06, by 30 to 57%. The 5 d⁷ and d⁸ ions of Co, Ni and Cu, whose orbital term is left out, were all too large, by 15 to 216%. For nuclei other than transition-metal guests' own, the method passed its check against 73 measured couplings of 45 centres: HSE06's median error in a coupling's size was 7%, with 65 within 30%. DD-PBE0's was 7%, r²SCAN's 10% and PBEsol's 19%. HSE06's median error in 16 measured quadrupole couplings' sizes was 8%, and 58 of 71 centres had the point group of their source's model. Signs weren't checked, and many of the measured values were read from abstracts or from others' tables. Another 8 measured centres have no finished calculation.", "known_error": "In tests in HSE06 on a few centres, the largest coupling of the atom with the most spin changed by up to 7% in a cell twice as large (5 centres, in SiC, AlN, Si₃N₄ and HfO₂), by up to 3% with a higher cutoff and finer grids (9 centres), and by under 1% when relaxed further (10). In the first two of those tests, weaker couplings changed by up to 11% and 6%. All of those were at the Γ point. For five more centres in smaller cells of InGaZnO₄, In₂O₃ and ZnO, three of them at a mean-value point, the higher cutoff and finer grids changed none by over 4%. In narrower gaps the spin reaches further, and the errors are larger: for Se⁺ in Si, in PBEsol, 512 sites on a mesh changed the nearest Si's coupling by about 20%, and a weaker one by over a factor of two. Each PAW file was tested on a few small radicals or free ions, against all-electron X2C in PySCF in the same functional, with the coupling's operator by our own code. Each isotope below has VASP's error in a for the worst test with s-like spin, and for the worst with pure p or d spin, whose a comes from polarisation alone, where there was such a test. Those errors are percentages of the all-electron HSE06 value, and a positive one lies on the side away from zero. With p or d spin, much of r²SCAN's and PBEsol's difference from HSE06 in a is this error in the core's treatment, so b and the atoms' spins compare the functionals more fairly. The field gradients weren't tested in that way. Quadrupole couplings of B, Zn, Ga, Ge and In may be somewhat off. Searching 47 defects again, with three times the random moves, found a state that was over 0.1 eV lower at 5 of their 154 stable charges (3%), all in oxides.", "definitions": "Couplings are for H = S·A·I, with the state's whole spin S, and include the sign of the isotope's magnetic moment. The isotropic part a is the contact term. The axial part b is half of the dipolar principal value of largest size, so an axial tensor has a + 2b along its axis and a − b across it. At g = 2, 28.0 MHz splits a line by 1 mT. Vzz is the electric field gradient's principal value of largest size, and η is |Vxx − Vyy|/|Vzz|. In the methods other than HSE06, b and Vzz are from the principal values whose axes lie nearest to HSE06's. An atom's spin is the net spin, in electrons, of all the space that is nearer to it than to any other atom, so a vacancy's is shared among its neighbours. The parts by angular momentum are those within its PAW sphere, which misses much of a diffuse orbital and can take in some of a neighbour's. Places are in Å from the defect's middle. They and the axes are in the Cartesian frame of the primitive cell below. A small v is a vacancy.", "notes": ["Another state, with S = 0, was relaxed too, and in HSE06 lies 0.01 eV above this one, which is too close to tell which is the ground state.", "Spin lies in the d shell of Co. Except in high-spin d⁵ and octahedral d³, the missing orbital term can change its couplings by up to a factor of three, or even their sign.", "In the search for starts, HSE06's perfect cell of this host gained energy by distorting, so some of the distortion here may be the host's own."], "structure_in_HSE06": {"in_words": "One Co lies on a 6-fold site of Ti, with 6 O at 1.85 to 2.03 Å.", "atoms_as_element_x_y_z_spin": ["Co 0.00 0.00 0.00 3.19", "O -1.37 -1.24 -0.04 0.27", "O 0.08 0.01 2.01 0.09", "O 1.51 1.34 0.00 0.10", "O -1.27 1.56 0.00 0.08", "O 1.41 -1.46 -0.03 0.08", "O 0.07 0.08 -2.03 0.07", "Sr 0.01 -2.72 -1.94 0.00", "Sr 0.01 -2.72 1.95 0.00", "Sr -2.73 0.02 -1.93 0.00", "Sr -2.73 0.02 1.95 0.00", "Sr 0.02 2.76 -1.93 0.00", "Sr 2.76 0.01 -1.93 0.00", "Sr 0.02 2.75 1.96 0.00", "Sr 2.76 0.00 1.95 0.00"]}, "spin_on_all_atoms_by_element": {"HSE06": {"Co": 3.19, "O": 0.74, "Sr": -0.01, "Ti": 0.08}, "DD-PBE0": {"Co": 3.12, "O": 0.8, "Sr": -0.01, "Ti": 0.09}, "r²SCAN": {"Co": 3.05, "O": 0.87, "Sr": -0.01, "Ti": 0.09}, "PBEsol": {"Co": 2.89, "O": 1.02, "Sr": 0.0, "Ti": 0.09}}, "isotopes": {"⁵⁹Co": {"I": "7/2", "γ/2π_MHz/T": 10.077, "Q_barn": 0.42, "natural_abundance_percent": 100.0, "tests_on_radicals": {"with pure d spin": {"all_electron_a_in_HSE06_MHz": -307, "VASP's_error_percent": {"HSE06": 6, "r²SCAN": 34, "PBEsol": 7}}}}, "¹⁷O": {"I": "5/2", "γ/2π_MHz/T": -5.774, "Q_barn": -0.0256, "natural_abundance_percent": 0.038, "tests_on_radicals": {"with s-like spin": {"all_electron_a_in_HSE06_MHz": -275, "VASP's_error_percent": {"HSE06": 3, "r²SCAN": 15, "PBEsol": 6}}, "with pure p spin": {"all_electron_a_in_HSE06_MHz": -58.8, "VASP's_error_percent": {"HSE06": 5, "r²SCAN": 69, "PBEsol": 19}}, "VASP's_error_in_b_in_HSE06_percent": 2}}, "⁴⁷Ti": {"I": "5/2", "γ/2π_MHz/T": -2.404, "Q_barn": 0.302, "natural_abundance_percent": 7.44, "tests_on_radicals": {"with pure d spin": {"all_electron_a_in_HSE06_MHz": 54.8, "VASP's_error_percent": {"HSE06": 21, "r²SCAN": -7}}, "with s-like spin": {"all_electron_a_in_HSE06_MHz": -40.1, "VASP's_error_percent": {"HSE06": -18, "r²SCAN": 28, "PBEsol": -20}}, "VASP's_error_in_b_in_HSE06_percent": 6}}}, "about_the_shells": "No symmetry was imposed on the runs. The approximate point group has those of the crystal's operations that keep the nearby atoms within 0.07 Å (0.2 Å in a flexible network, if its bonds match), and the main spins and their couplings within 15%, in HSE06 or on a mesh if one was run. Spins and tensors are averaged over it, since the supercell and its k-point often have less symmetry than the defect. Where they split like nuclei by more than that, the group found is too low. A shell is the nuclei of one element that lie about as far from the defect's middle and whose principal values match within about 5% of the largest, by symmetry or by chance. Its values are their mean, and its place, neighbours and axis are those of one of them. Only the defect's own atoms, those with the most spin and the most strongly coupled are given, and none that lies nearly as close to the defect's image in the next cell. The values are for one frozen structure, whose spin can be gathered on fewer atoms than ESR finds. A real centre that hops or tunnels between like distortions shows their average, and one on another of the host's sites may differ.", "approximate_point_group": "C1", "shells": [{"nucleus": "⁵⁹Co", "count": 1, "role": "the defect's own and the one with the most spin in HSE06", "place_Å": "0.00 0.00 0.00", "neighbours": "6 O at 1.85 to 2.03 Å", "spin_on_each_atom": {"HSE06": 3.19, "DD-PBE0": 3.119, "r²SCAN": 3.048, "PBEsol": 2.891}, "spin_in_its_sphere_in_HSE06": {"s": 0.001, "p": 0.007, "d": 3.155}, "isotropic_a_MHz": {"HSE06": -159, "DD-PBE0": -150, "r²SCAN": -133, "PBEsol": -121}, "core's_part_of_a_in_HSE06_MHz": -207, "axial_b_MHz": {"HSE06": 46.3, "DD-PBE0": 44.7, "r²SCAN": 40.8, "PBEsol": 38.6}, "principal_values_in_HSE06_MHz": [-206, -205, -66.7], "axis_of_b_in_HSE06": "0.73 0.68 0.03", "quadrupole_coupling_eQVzz/h_MHz": {"HSE06": 175, "DD-PBE0": 167, "r²SCAN": 145, "PBEsol": 136}, "η_in_HSE06": 0.01}, {"nucleus": "¹⁷O", "count": 1, "place_Å": "-1.37 -1.24 -0.04", "from_the_nearest_atom_with_the_most_spin_Å": 1.85, "neighbours": "1 Co at 1.85 Å, 1 Ti at 2.05 Å and 3 Sr at 2.64 to 2.78 Å", "spin_on_each_atom": {"HSE06": 0.268, "DD-PBE0": 0.29, "r²SCAN": 0.311, "PBEsol": 0.343}, "spin_in_its_sphere_in_HSE06": {"s": 0.011, "p": 0.224}, "isotropic_a_MHz": {"HSE06": -19.1, "DD-PBE0": -18.2, "r²SCAN": -22.5, "PBEsol": -16.2}, "core's_part_of_a_in_HSE06_MHz": 9.34, "axial_b_MHz": {"HSE06": -1.87, "DD-PBE0": -1.48, "r²SCAN": -1.38, "PBEsol": -0.42}, "principal_values_in_HSE06_MHz": [-22.9, -17.4, -17.1], "axis_of_b_in_HSE06": "0.81 0.59 0.00", "quadrupole_coupling_eQVzz/h_MHz": {"HSE06": -2.25, "DD-PBE0": -1.99, "r²SCAN": -1.81, "PBEsol": -1.24}, "η_in_HSE06": 0.04}, {"nucleus": "¹⁷O", "count": 4, "place_Å": "0.08 0.01 2.01", "from_the_nearest_atom_with_the_most_spin_Å": 2.01, "neighbours": "1 Ti at 1.87 Å, 1 Co at 2.01 Å and 4 Sr at 2.68 to 2.80 Å", "spin_on_each_atom": {"HSE06": 0.08, "DD-PBE0": 0.085, "r²SCAN": 0.09, "PBEsol": 0.103}, "spin_in_its_sphere_in_HSE06": {"s": 0.008, "p": 0.071}, "isotropic_a_MHz": {"HSE06": -15.6, "DD-PBE0": -15.5, "r²SCAN": -16.6, "PBEsol": -15.4}, "core's_part_of_a_in_HSE06_MHz": 2.78, "axial_b_MHz": {"HSE06": -3.19, "DD-PBE0": -3.24, "r²SCAN": -3.22, "PBEsol": -3.3}, "principal_values_in_HSE06_MHz": [-22.0, -13.5, -11.3], "axis_of_b_in_HSE06": "0.04 -0.01 1.00", "quadrupole_coupling_eQVzz/h_MHz": {"HSE06": -1.78, "DD-PBE0": -1.72, "r²SCAN": -1.65, "PBEsol": -1.51}, "η_in_HSE06": 0.22}, {"nucleus": "¹⁷O", "count": 1, "place_Å": "1.51 1.34 0.00", "from_the_nearest_atom_with_the_most_spin_Å": 2.02, "neighbours": "1 Ti at 1.87 Å, 1 Co at 2.02 Å and 2 Sr at 2.66 to 2.67 Å", "spin_on_each_atom": {"HSE06": 0.105, "DD-PBE0": 0.111, "r²SCAN": 0.122, "PBEsol": 0.132}, "spin_in_its_sphere_in_HSE06": {"s": 0.007, "p": 0.088}, "isotropic_a_MHz": {"HSE06": -14.5, "DD-PBE0": -14.2, "r²SCAN": -16.3, "PBEsol": -14.0}, "core's_part_of_a_in_HSE06_MHz": 3.56, "axial_b_MHz": {"HSE06": -2.57, "DD-PBE0": -2.52, "r²SCAN": -2.56, "PBEsol": -2.25}, "principal_values_in_HSE06_MHz": [-19.7, -12.0, -11.9], "axis_of_b_in_HSE06": "0.75 0.66 -0.01", "quadrupole_coupling_eQVzz/h_MHz": {"HSE06": -1.85, "DD-PBE0": -1.73, "r²SCAN": -1.67, "PBEsol": -1.27}, "η_in_HSE06": 0.03}, {"nucleus": "⁴⁷Ti", "count": 3, "place_Å": "2.73 -2.73 0.00", "from_the_nearest_atom_with_the_most_spin_Å": 3.87, "neighbours": "6 O at 1.84 to 2.04 Å", "spin_on_each_atom": {"HSE06": 0.012, "DD-PBE0": 0.013, "r²SCAN": 0.013, "PBEsol": 0.014}, "spin_in_its_sphere_in_HSE06": {"s": 0.002, "p": 0.003, "d": 0.012}, "isotropic_a_MHz": {"HSE06": -1.65, "DD-PBE0": -1.74, "r²SCAN": -2.01, "PBEsol": -1.87}, "core's_part_of_a_in_HSE06_MHz": 0.17, "axial_b_MHz": {"HSE06": -0.27, "DD-PBE0": -0.29, "r²SCAN": -0.29, "PBEsol": -0.33}, "principal_values_in_HSE06_MHz": [-2.19, -1.39, -1.37], "axis_of_b_in_HSE06": "0.75 -0.66 0.01", "η_in_HSE06": 0.37}, {"nucleus": "⁴⁷Ti", "count": 1, "place_Å": "-0.01 0.00 3.88", "from_the_nearest_atom_with_the_most_spin_Å": 3.88, "neighbours": "6 O at 1.87 to 2.04 Å", "spin_on_each_atom": {"HSE06": 0.012, "DD-PBE0": 0.013, "r²SCAN": 0.013, "PBEsol": 0.013}, "spin_in_its_sphere_in_HSE06": {"s": 0.002, "p": 0.003, "d": 0.012}, "isotropic_a_MHz": {"HSE06": -1.59, "DD-PBE0": -1.67, "r²SCAN": -1.9, "PBEsol": -1.79}, "core's_part_of_a_in_HSE06_MHz": 0.17, "axial_b_MHz": {"HSE06": -0.29, "DD-PBE0": -0.3, "r²SCAN": -0.31, "PBEsol": -0.35}, "principal_values_in_HSE06_MHz": [-2.17, -1.31, -1.28], "axis_of_b_in_HSE06": "-0.02 0.03 1.00", "quadrupole_coupling_eQVzz/h_MHz": {"HSE06": -13.8, "DD-PBE0": -13.6, "r²SCAN": -13.7, "PBEsol": -12.9}, "η_in_HSE06": 0.4}, {"nucleus": "⁴⁷Ti", "count": 1, "place_Å": "2.76 2.73 0.03", "from_the_nearest_atom_with_the_most_spin_Å": 3.88, "neighbours": "6 O at 1.87 to 2.06 Å", "spin_on_each_atom": {"HSE06": 0.012, "DD-PBE0": 0.013, "r²SCAN": 0.015, "PBEsol": 0.018}, "spin_in_its_sphere_in_HSE06": {"s": 0.002, "p": 0.003, "d": 0.011}, "isotropic_a_MHz": {"HSE06": -1.55, "DD-PBE0": -1.62, "r²SCAN": -1.95, "PBEsol": -1.65}, "core's_part_of_a_in_HSE06_MHz": 0.16, "axial_b_MHz": {"HSE06": -0.25, "DD-PBE0": -0.27, "r²SCAN": -0.28, "PBEsol": -0.3}, "principal_values_in_HSE06_MHz": [-2.06, -1.3, -1.29], "axis_of_b_in_HSE06": "0.67 0.74 0.00", "quadrupole_coupling_eQVzz/h_MHz": {"HSE06": -4.91, "DD-PBE0": -4.89, "r²SCAN": -5.11, "PBEsol": -4.67}, "η_in_HSE06": 0.95}, {"nucleus": "⁴⁷Ti", "count": 1, "place_Å": "-2.76 -2.74 0.03", "from_the_nearest_atom_with_the_most_spin_Å": 3.89, "neighbours": "6 O at 1.88 to 2.05 Å", "spin_on_each_atom": {"HSE06": 0.011, "DD-PBE0": 0.012, "r²SCAN": 0.013, "PBEsol": 0.015}, "spin_in_its_sphere_in_HSE06": {"s": 0.001, "p": 0.004, "d": 0.007}, "isotropic_a_MHz": {"HSE06": -0.92, "DD-PBE0": -0.92, "r²SCAN": -0.87, "PBEsol": -0.77}, "core's_part_of_a_in_HSE06_MHz": 0.11, "axial_b_MHz": {"HSE06": -0.35, "DD-PBE0": -0.36, "r²SCAN": -0.39, "PBEsol": -0.4}, "principal_values_in_HSE06_MHz": [-1.62, -0.57, -0.56], "axis_of_b_in_HSE06": "0.68 0.73 -0.01", "quadrupole_coupling_eQVzz/h_MHz": {"HSE06": 4.54, "DD-PBE0": 4.7, "r²SCAN": 4.92, "PBEsol": 4.93}, "η_in_HSE06": 0.79}], "agreement_between_methods": {"about": "Each is against HSE06. The overlap is 1 − Σ|s − s′|/Σ(|s| + |s′|) over all atoms, and is 1 where their spins are the same. The counts and the mean are over the shells above that have a principal value of 5 MHz or more in HSE06, and the mean is of the changes' sizes, in the principal value whose axis lies nearest to that of HSE06's largest.", "DD-PBE0": {"overlap_of_the_atoms'_spins": 0.98, "shells_with_the_same_sign_of_a": "4 of 4", "same_strongest_shell": true, "mean_change_in_the_largest_principal_value_percent": 4}, "r²SCAN": {"overlap_of_the_atoms'_spins": 0.96, "shells_with_the_same_sign_of_a": "4 of 4", "same_strongest_shell": true, "mean_change_in_the_largest_principal_value_percent": 10}, "PBEsol": {"overlap_of_the_atoms'_spins": 0.92, "shells_with_the_same_sign_of_a": "4 of 4", "same_strongest_shell": true, "mean_change_in_the_largest_principal_value_percent": 14}}, "host_crystal": {"space_group": "I4/mcm", "primitive_cell_Å": ["-5.5178 0.0000 0.0000", "0.0000 -5.5178 0.0000", "2.7589 2.7589 3.9129"], "supercell_matrix": [[-2, 1, 0], [-1, -1, 1], [2, 1, 3]], "nearest_image_Å": 12.3}, "run_times": ["a rough start in PBEsol or PBEsol+U, an HSE06 relaxation, and the couplings in HSE06 and then in the three other methods, in VASP (130 atoms): 7,717 s on 16 vCPUs (AMD EPYC).", "a rough start in PBEsol or PBEsol+U and an HSE06 relaxation of the other state, in VASP (130 atoms): 7,455 s on 16 vCPUs (AMD EPYC)."]}